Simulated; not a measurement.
{"formula": "FeVAsO6", "space_group": "P4_2nm", "property": "effective masses", "method": {"name": "r²SCAN+U without spin–orbit coupling or phonons, as the bare bands' conductivity masses, averaged over each edge's carriers at 300 K", "program": "The DFT code and BoltzTraP2 26.3.1"}, "notes": ["A carrier's mass is the harmonic mean over directions.", "The distance to the next band is the least at one k-point, among the states within 0.1 eV of the edge.", "The moments are held in their order, which a real crystal may have lost at 300 K. Another order, even of nearly the same energy, can halve or double a heavy mass.", "Values are capped at 50 mₑ. A heavier mass is only rough, and the interpolation's noise can make it far too light.", "These masses can depend strongly on the U, and with the same U two codes differed by a quarter in one of our tests. Real carriers in such a crystal may hop as small polarons, which are left out.", "The remaining notes are on the crystal's structure and ground state.", "In our tests on oxides, the gap in r²SCAN with a U missed measured ones by 0.5 eV on average, and was about as often too wide as too narrow.", "r²SCAN+U can choose the wrong magnetic order, or give one to a crystal that really has none."], "caution": "Some of these results are doubtful; see the notes after them.", "structure": {"cell": {"a": 4.467, "c": 8.793}, "sites": [["Fe", "2a", 0, 0, 0], ["V", "2a", 0, 0, 0.3298], ["As", "2a", 0, 0, 0.6626], ["O", "4c", 0.1858, 0.1858, 0.5016], ["O", "4c", 0.1973, 0.1973, 0.817], ["O", "4c", 0.2103, 0.2103, 0.1657]], "relaxed_in": "r²SCAN+U (U = 2.5 eV on Fe and 1 eV on V)", "starting_structure": "a guess, made by putting other elements into another crystal's structure, and relaxing or resizing it with learned potentials"}, "values": {"electron_mass_mₑ": 7.1, "electron_masses_by_direction_mₑ": {"in the ab plane": 4.8, "along c": "over 50"}, "electron_density_of_states_mass_mₑ": 11, "effective_density_of_conduction_states_at_300_K_per_cm3": 9.4e+20, "distance_to_the_next_conduction_band_of_its_spin_eV": 0.0, "hole_mass_mₑ": 8.5, "hole_masses_by_direction_mₑ": {"in the ab plane": 6.4, "along c": 26}, "hole_density_of_states_mass_mₑ": 13, "effective_density_of_valence_states_at_300_K_per_cm3": 1.1e+21, "distance_to_the_next_valence_band_of_its_spin_eV": 0.0}, "ground_state": {"method": "r²SCAN+U", "program": "dft", "energy_above_hull_meV_per_atom": 4, "magnetic_order": "antiferromagnetic"}, "notes_on_the_results": {"notes": ["Electrons: 4.83 mₑ in the ab plane and 91 along c, with a harmonic mean of 7.06. Their density-of-states mass, with all bands and valleys, is 11.2 mₑ. At the edge's own wavevector, the next band of its spin lies 0.02 eV higher. Among the states within 0.1 eV of the edge, that vertical distance falls to zero.", "The gap of these bands, 1.62 eV, is well under HSE06's, 2.95, but HSE06 can overstate the gaps of such compounds, so either may be the nearer.", "The magnetic cell is twice as large as the crystal's primitive cell. That folds the bands, so the next band can be the same one, brought from another wavevector."], "on_the_method": {"known_error": "We have no test on magnets or on bands as narrow as its electrons' and holes', whose masses depend strongly on the functional and the U, and whose real carriers often hop as small polarons."}}, "run_times": {"this_property": ["r²SCAN+U single point with band energies, 6 runs (36 atoms, 144 k-points, spin-polarised): from 40 s (bands at 2 k-points) to 4.9 min (bands at 320 k-points) on 16 vCPUs (AMD EPYC), summing to 14 min.", "BoltzTraP2, band interpolation and Boltzmann transport (36 atoms, 20 bands, 135 irreducible k-points): 7 s on 4 vCPUs (AMD EPYC).", "Together these used 3.9 vCPU-hours."]}}